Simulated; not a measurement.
{"series": "Ions by the loss of O from MnOClₙ, in the gas", "what_changes": "the number of Cl ligands, n", "about": "These values are gathered from the members' own records, and the series may have further members that aren't given here. A pair of members is compared in the methods that have both. The methods disagree on it if two put it in opposite orders, each by more than any stated margin, and it's otherwise too close to tell if one is within that margin. Signs are counted likewise. A percentage is null where the mean size is within the margin. Agreement between methods doesn't show that they're right.", "quantities": [{"quantity": "the threshold at 0 K of dissociative attachment, with the electron on what is lost, in eV", "methods_and_checks": ["A threshold is the least energy that an electron has to bring for the parts at rest, with no barrier or resonance calculated, and a negative one means that the step gives out energy. Single points in PySCF, in a triple-zeta basis with diffuse functions (quadruple zeta for CCSD(T)), on ωB97X-D3(BJ) structures, with a shared spin–orbit shift and, unless the value is vertical, zero-point energy. A member may never have been made. Each ion has the lowest form that any start reached. Other isomers weren't searched for, and may lie lower. Thresholds of attachment aren't checked against measurements."], "members": [{"member": "e⁻ + MnO → Mn + O⁻", "ωB97M-V": 2.03, "PBE0-D3(BJ)": 2.6, "r²SCAN-D4": 3.33, "B2GP-PLYP-D3(BJ)": 1.84, "CCSD(T)": 2.31}, {"member": "e⁻ + MnOCl → MnCl + O⁻", "note": "In ωB97M-V, MnOCl is a mixture of spins (⟨S²⟩ is 6.78, against 6.00 for a pure quintet), and no energy is corrected for that.", "ωB97M-V": 2.57, "PBE0-D3(BJ)": 2.57, "r²SCAN-D4": 2.77, "B2GP-PLYP-D3(BJ)": 2.4, "CCSD(T)": 2.56}, {"member": "e⁻ + MnOCl2 → MnCl2 + O⁻", "note": "CCSD(T) is unsure, since its triples move it by 0.91 eV for this value. In the reference determinant of CCSD(T), MnOCl2 is a mixture of spins (⟨S²⟩ is 4.33, against 3.75 for a pure quartet), which makes CCSD(T) and B2GP-PLYP-D3(BJ) less sure.", "ωB97M-V": 0.67, "PBE0-D3(BJ)": 0.92, "r²SCAN-D4": 1.8, "B2GP-PLYP-D3(BJ)": 0.21, "CCSD(T)": 1.0}], "agreement": {"margin": 0.05, "all methods": {"on_each_member's_sign": {"agree": 3, "disagree": 0}, "on_each_pair's_order": {"agree": 2, "disagree": 1}}, "PBE0-D3(BJ) against ωB97M-V": {"on_each_member's_sign": {"agree": 3, "disagree": 0}, "on_each_pair's_order": {"agree": 2, "disagree": 0, "too_close_to_tell": 1}, "mean_difference": 0.273, "mean_absolute_difference_as_percent_of_the_mean_size": 15.6, "mean_absolute_difference_in_changes_between_members_as_percent_of_their_mean_size": 30.0}, "r²SCAN-D4 against ωB97M-V": {"on_each_member's_sign": {"agree": 3, "disagree": 0}, "on_each_pair's_order": {"agree": 2, "disagree": 1}, "mean_difference": 0.877, "mean_absolute_difference_as_percent_of_the_mean_size": 49.9, "mean_absolute_difference_in_changes_between_members_as_percent_of_their_mean_size": 57.9}, "B2GP-PLYP-D3(BJ) against ωB97M-V": {"on_each_member's_sign": {"agree": 3, "disagree": 0}, "on_each_pair's_order": {"agree": 3, "disagree": 0}, "mean_difference": -0.273, "mean_absolute_difference_as_percent_of_the_mean_size": 15.6, "mean_absolute_difference_in_changes_between_members_as_percent_of_their_mean_size": 15.3}, "CCSD(T) against ωB97M-V": {"on_each_member's_sign": {"agree": 3, "disagree": 0}, "on_each_pair's_order": {"agree": 3, "disagree": 0}, "mean_difference": 0.2, "mean_absolute_difference_as_percent_of_the_mean_size": 11.8, "mean_absolute_difference_in_changes_between_members_as_percent_of_their_mean_size": 17.9}}}, {"quantity": "the threshold at 0 K of dissociative ionisation, in eV", "methods_and_checks": ["A threshold is the least energy that an electron has to bring for the parts at rest, with no barrier or resonance calculated, and a negative one means that the step gives out energy. Single points in PySCF, in a triple-zeta basis with diffuse functions (quadruple zeta for CCSD(T)), on ωB97X-D3(BJ) structures, with a shared spin–orbit shift and, unless the value is vertical, zero-point energy. A member may never have been made. Each ion has the lowest form that any start reached. Other isomers weren't searched for, and may lie lower. The check that follows covers only the members that are marked as within it. On 16 measured thresholds of dissociative ionisation (of halomethanes, three hydrides and three carbonyls), ωB97M-V is off by a mean of 0.25 eV (2.1%), which passes the limit of 3% that was set beforehand, as do its trends."], "members": [{"member": "e⁻ + MnO → Mn⁺ + O + 2 e⁻", "note": "CCSD(T) is unsure, since its triples move it by 0.73 eV for this value.", "ωB97M-V": 11.06, "PBE0-D3(BJ)": 11.09, "r²SCAN-D4": 11.78, "B2GP-PLYP-D3(BJ)": 10.58, "CCSD(T)": 11.1}, {"member": "e⁻ + MnOCl → MnCl⁺ + O + 2 e⁻", "note": "In ωB97M-V, MnOCl is a mixture of spins (⟨S²⟩ is 6.78, against 6.00 for a pure quintet), and no energy is corrected for that.", "ωB97M-V": 11.8, "PBE0-D3(BJ)": 11.8, "r²SCAN-D4": 12.19, "B2GP-PLYP-D3(BJ)": 11.62, "CCSD(T)": 11.84}, {"member": "e⁻ + MnOCl2 → MnCl2⁺ + O + 2 e⁻", "note": "ωB97M-V is 0.36 eV from CCSD(T) for this value, so the main value is unsure. CCSD(T) is unsure, since its triples move it by 0.77 eV for this value. Its own record has more doubts.", "ωB97M-V": 12.9, "PBE0-D3(BJ)": 12.88, "r²SCAN-D4": 13.53, "B2GP-PLYP-D3(BJ)": 12.55, "CCSD(T)": 13.25}], "agreement": {"margin": 0.05, "all methods": {"on_each_member's_sign": {"agree": 3, "disagree": 0}, "on_each_pair's_order": {"agree": 3, "disagree": 0}}, "PBE0-D3(BJ) against ωB97M-V": {"on_each_member's_sign": {"agree": 3, "disagree": 0}, "on_each_pair's_order": {"agree": 3, "disagree": 0}, "mean_difference": 0.00333, "mean_absolute_difference_as_percent_of_the_mean_size": 0.1, "mean_absolute_difference_in_changes_between_members_as_percent_of_their_mean_size": 2.7}, "r²SCAN-D4 against ωB97M-V": {"on_each_member's_sign": {"agree": 3, "disagree": 0}, "on_each_pair's_order": {"agree": 3, "disagree": 0}, "mean_difference": 0.58, "mean_absolute_difference_as_percent_of_the_mean_size": 4.9, "mean_absolute_difference_in_changes_between_members_as_percent_of_their_mean_size": 17.9}, "B2GP-PLYP-D3(BJ) against ωB97M-V": {"on_each_member's_sign": {"agree": 3, "disagree": 0}, "on_each_pair's_order": {"agree": 3, "disagree": 0}, "mean_difference": -0.337, "mean_absolute_difference_as_percent_of_the_mean_size": 2.8, "mean_absolute_difference_in_changes_between_members_as_percent_of_their_mean_size": 16.3}, "CCSD(T) against ωB97M-V": {"on_each_member's_sign": {"agree": 3, "disagree": 0}, "on_each_pair's_order": {"agree": 3, "disagree": 0}, "mean_difference": 0.143, "mean_absolute_difference_as_percent_of_the_mean_size": 1.2, "mean_absolute_difference_in_changes_between_members_as_percent_of_their_mean_size": 16.8}}}, {"quantity": "the threshold at 0 K of dissociative attachment, with the electron on what remains, in eV", "methods_and_checks": ["A threshold is the least energy that an electron has to bring for the parts at rest, with no barrier or resonance calculated, and a negative one means that the step gives out energy. Single points in PySCF, in a triple-zeta basis with diffuse functions (quadruple zeta for CCSD(T)), on ωB97X-D3(BJ) structures, with a shared spin–orbit shift and, unless the value is vertical, zero-point energy. A member may never have been made. Each ion has the lowest form that any start reached. Other isomers weren't searched for, and may lie lower. Thresholds of attachment aren't checked against measurements."], "members": [{"member": "e⁻ + MnOCl → MnCl⁻ + O", "note": "In ωB97M-V, MnOCl is a mixture of spins (⟨S²⟩ is 6.78, against 6.00 for a pure quintet), and no energy is corrected for that.", "ωB97M-V": 2.5, "PBE0-D3(BJ)": 2.73, "r²SCAN-D4": 3.15, "B2GP-PLYP-D3(BJ)": 2.41, "CCSD(T)": 2.54}, {"member": "e⁻ + MnOCl2 → MnCl2⁻ + O", "note": "ωB97M-V is 0.52 eV from CCSD(T) for this value, so the main value is unsure. CCSD(T) is unsure, since its triples move it by 0.89 eV for this value. Its own record has more doubts.", "ωB97M-V": 0.52, "PBE0-D3(BJ)": 0.96, "r²SCAN-D4": 1.96, "B2GP-PLYP-D3(BJ)": 0.31, "CCSD(T)": 1.04}], "agreement": {"margin": 0.05, "all methods": {"on_each_member's_sign": {"agree": 2, "disagree": 0}, "on_each_pair's_order": {"agree": 1, "disagree": 0}}, "PBE0-D3(BJ) against ωB97M-V": {"on_each_member's_sign": {"agree": 2, "disagree": 0}, "on_each_pair's_order": {"agree": 1, "disagree": 0}, "mean_difference": 0.335, "mean_absolute_difference_as_percent_of_the_mean_size": 22.2, "mean_absolute_difference_in_changes_between_members_as_percent_of_their_mean_size": 10.6}, "r²SCAN-D4 against ωB97M-V": {"on_each_member's_sign": {"agree": 2, "disagree": 0}, "on_each_pair's_order": {"agree": 1, "disagree": 0}, "mean_difference": 1.04, "mean_absolute_difference_as_percent_of_the_mean_size": 69.2, "mean_absolute_difference_in_changes_between_members_as_percent_of_their_mean_size": 39.9}, "B2GP-PLYP-D3(BJ) against ωB97M-V": {"on_each_member's_sign": {"agree": 2, "disagree": 0}, "on_each_pair's_order": {"agree": 1, "disagree": 0}, "mean_difference": -0.15, "mean_absolute_difference_as_percent_of_the_mean_size": 9.9, "mean_absolute_difference_in_changes_between_members_as_percent_of_their_mean_size": 6.1}, "CCSD(T) against ωB97M-V": {"on_each_member's_sign": {"agree": 2, "disagree": 0}, "on_each_pair's_order": {"agree": 1, "disagree": 0}, "mean_difference": 0.28, "mean_absolute_difference_as_percent_of_the_mean_size": 18.5, "mean_absolute_difference_in_changes_between_members_as_percent_of_their_mean_size": 24.2}}}]}